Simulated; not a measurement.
{"material": "amorphous Al₆₁Hf₃₉ oxide", "family": "amorphous high-κ oxides", "design": {"base": "Al", "second": "Hf", "second_percent": 39, "third": null, "third_percent": 0, "fourth": null, "fourth_percent": 0, "nitrogen": 0}, "nominal_atomic_percent": {"Al": 22.63, "Hf": 14.47, "O": 62.89}, "method": "The learned potential PET-MAD-S 1.6 cooled 6 melts of about 97 atoms (starting temperature 3900 to 4400 K) at 85 to 97 K/ps, with its pressure corrected to DFT's, to 45% of their starting temperature, and then to 300 K in a few ps. r²SCAN+rVV10 then relaxed each glass's atoms and volume at 0 K. Springs kept the hot anions from pairing. So fast a quench leaves more disorder than a real glass has, and the composition may really crystallise or unmix. VASP then calculated the cells in r²SCAN+rVV10 at one k-point, without spin. A cell counts as relaxed if no force is over 0.15 eV/Å. A learned potential proposes how the ions follow a strain or a field, and directions in which it slides are pinned. That can leave one cell's modulus a fifth too high. The moduli are Voigt's averages, an upper bound. Neighbours are counted within 1.32 times the cation's usual distance to its three nearest anions, and their means are over the cations. The mean bond length averages each kind of bond's median. The formation energy is from the elements' crystals and molecules, whose runs had their own cutoff and k-meshes, with no correction. The electrons' responses are plain r²SCAN's. The spectrum is of independent electrons on a finer mesh, with the empty bands raised by HSE06's shift. Tauc's line is fitted where α is 30,000 to 200,000 per cm, and no gap is given where it ends well below the cells' lowest transitions. The index is at 633 nm, from ε∞ in a finite field, with that spectrum's dispersion.", "check_against_measurements": {"summary": "Against measurements on dense films and bulk glasses of oxides and oxynitrides, this method's mean error, and its root-mean-square error in a change, were: density 1% low and 5% (45 cases); Young's modulus 18% low and 21% (29 cases); index 1% high and 3% (34 cases); dielectric constant κ 3% low and 37% (76 cases); Tauc gap 13% low and 23% (31 cases, and 1 with no value). Over amorphous materials of all sorts, they were 1% high and 2% for 50 bond lengths, and 1% high and 13% for 53 coordination numbers. No formation energy or thermal conductivity was compared.", "properties": {"density": {"bar": "met", "least_change_taken_as_resolved": "12%"}, "Young's modulus": {"bar": "missed, with an error in a change of 21% (23% among films), against a bar of 11% and 64% for predicting no change", "least_change_taken_as_resolved": "26%"}, "refractive index": {"bar": "missed, with an error in a change of 4.1% among films, against a bar of 3.5% and 19% for predicting no change", "least_change_taken_as_resolved": "7%"}, "dielectric constant κ": {"bar": "missed, with an error in a change of 37% (45% among films), against a bar of 15% and 90% for predicting no change", "least_change_taken_as_resolved": "57%"}, "Tauc gap": {"bar": "missed, with an error in a change of 23%, against a bar of 9% and 39% for predicting no change", "least_change_taken_as_resolved": "26%"}, "mean bond length": {"bar": "missed, with an error in a change of 2.7% among films, against a bar of 2% and 22% for predicting no change", "least_change_taken_as_resolved": "4%"}, "mean coordination number": {"bar": "missed, with an error in a change of 13% (15% among films), against a bar of 10% and 69% for predicting no change", "least_change_taken_as_resolved": "17%"}}}, "density_g_per_cm3": {"mean": 6.095, "standard_error": 0.053, "cells": 6}, "youngs_modulus_gpa": {"mean": 157.567, "standard_error": 7.945, "cells": 6}, "refractive_index": {"mean": 1.871, "standard_error": 0.007, "cells": 4}, "static_dielectric_constant": {"mean": 12.731, "standard_error": 0.598, "cells": 4}, "tauc_gap_ev": {"mean": 5.795, "standard_error": 0.076, "cells": 4}, "mean_coordination": {"mean": 5.282, "standard_error": 0.059, "cells": 6}, "mean_bond_length_angstrom": {"mean": 1.946, "standard_error": 0.004, "cells": 6}, "formation_energy_ev_per_atom": {"mean": -3.431, "standard_error": 0.005, "cells": 6}, "reuss_lower_bound_on_youngs_modulus_gpa": 135.121, "neighbours": {"Al": {"O": {"number": 4.598, "median_distance_angstrom": 1.805}}, "Hf": {"O": {"number": 6.357, "median_distance_angstrom": 2.105}}, "O": {"Al": {"number": 1.658, "median_distance_angstrom": 1.805}, "Hf": {"number": 1.459, "median_distance_angstrom": 2.105}}}, "spectrum": {"note": "Near and below the gap it includes the defect states that so fast a quench leaves.", "photon_energy_ev": [4.8, 5.3, 5.8, 6.3, 6.8, 7.3, 7.8, 8.3, 8.8], "epsilon_2": [0.0, 0.001, 0.041, 0.233, 0.803, 1.63, 2.558, 3.105, 3.354]}, "notes_on_the_results": {"remarks": ["HSE06's highest filled and lowest empty levels at Γ, which may be a defect's, lie 5.49, 5.71, 5.15, 5.52 eV apart in the cells. It puts the six levels on each side of the gap 1.17 eV further apart, on average, than r²SCAN does.", "Tauc's line is fitted to the cells' mean r²SCAN spectrum of independent electrons, raised by that much, where α is 30,000 to 200,000 cm⁻¹. α first reaches 10,000 cm⁻¹ at 6.00 eV and 100,000 cm⁻¹ at 6.75 eV.", "The cells' own indices are 1.866, 1.857, 1.891, 1.867, and those cells' mean density is 6.140 g/cm³."]}, "run_times": ["melt and quench on the learned potential PET-MAD-S 1.6 (with VASP's single points, to correct its pressure), 4 runs (97 atoms): 3,658 to 5,774 s each on 4 vCPUs (Intel Xeon).", "r²SCAN+rVV10 relaxation in VASP, 6 runs (97 atoms): 252 to 741 s each on 16 vCPUs (AMD EPYC, Intel Xeon).", "r²SCAN response to a field in VASP, 4 runs (97 atoms): 584 to 1,893 s each on 16 vCPUs (AMD EPYC, Intel Xeon).", "r²SCAN+rVV10 force constants in VASP, 4 runs (97 atoms): 416 to 608 s each on 16 vCPUs (AMD EPYC, Intel Xeon).", "r²SCAN+rVV10 elastic constants in VASP, 6 runs (97 atoms): 645 to 1,373 s each on 16 vCPUs (AMD EPYC, Intel Xeon).", "HSE06 levels in VASP, 4 runs (97 atoms): 119 to 187 s each on 16 vCPUs (AMD EPYC).", "r²SCAN optical spectrum in VASP, 4 runs (97 atoms): 352 to 665 s each on 16 vCPUs (AMD EPYC, Intel Xeon).", "melt and quench on the learned potential PET-MAD-S 1.6, 2 runs (97 atoms): 4,999 to 6,193 s each on 4 vCPUs (AMD EPYC)."]}